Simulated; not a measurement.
{"formula": "Hf2Ta2Al3", "space_group": "P6/mmm", "property": "surface energy and work function", "of": {"face": "(1 0 -1 0)", "terminations": ["half a plane of Hf, with 2 Al at 0.75 Å beneath it as cut", "half a plane of Hf, with Ta2Al at 1.50 Å beneath it as cut"]}, "method": {"name": "r²SCAN on a slab", "program": "dft", "known_error": "In our r²SCAN tests, work functions were 0.2 eV too low on average and up to 0.7 (37 faces of 16 crystals), and five elements' mean surface energies within 21% of measurement; compounds' are untested."}, "notes": ["The surface stress is rough: in our test on one face of a metal, it went from 0.8 to 1.9 N/m with the mesh and the thickness.", "The cut leaves half of one plane on each side, and a face that ends in a whole plane can have very different values.", "The slab's two sides differ, so its energy and stress are their means, and any pair of numbers is in the order of the terminations.", "The slab is bare and stoichiometric. A learned potential (PET-OMat) chose its cut and starting positions, from which r²SCAN relaxed it, with its middle held. A reconstruction may have been missed, and no other thickness was tried.", "The values leave out spin–orbit coupling."], "structure": {"cell": {"a": 5.205, "c": 5.289}, "sites": [["Hf", "2c", "1/3", "2/3", 0], ["Ta", "2e", 0, 0, 0.2377], ["Al", "3g", 0.5, 0, 0.5]], "relaxed_in": "r²SCAN", "starting_structure": "a calculated one, made by putting other elements into a structure from the Materials Project or the Crystallography Open Database and relaxing it with the learned potential PET-OMat", "slab": {"atoms": 42, "thickness_A": 13.5, "surface_cell": {"a": 7.42, "b": 7.42, "gamma": 89.1}}}, "values": {"mean_surface_energy_J_per_m2": 2.26, "work_function_eV": [4.06, 3.73], "mean_tensile_surface_stress_averaged_over_directions_N_per_m": 2.5, "outer_atoms_move_out_from_slab_middle_A": [{"Hf": -0.27}, {"Hf": -0.19}]}, "ground_state": {"method": "r²SCAN", "program": "dft", "energy_above_hull_meV_per_atom": 0, "magnetic_order": "none"}, "notes_on_the_results": {"notes": ["The cut breaks 18.2 Hf–Ta (3.26 Å), 14.5 Ta–Al (2.95 Å), 10.9 Hf–Al (3.04 Å), 7.3 Al–Al (2.60 Å) and 5.4 Hf–Hf (3.00 Å) bonds per nm², for the two new faces together.", "Another cut of this face gives 2.24 J/m², as the mean of its two sides."]}, "run_times": {"this_property": ["The learned potential PET-OMat, first guess at the structure, which DFT may not use (7 atoms): 8 s on 4 vCPUs (Intel Xeon).", "The learned potential PET-OMat, screening and relaxations of candidate slabs, 3 runs (at most 112 atoms): from 53 s (1 face) to 2.6 min (12 faces) on 16 vCPUs (AMD EPYC), summing to 4.4 min.", "r²SCAN relaxation in a fixed cell, 2 runs (21 atoms, 49 k-points, cell with vacuum, 5 steps): 25 s to 2.0 min each on 4 vCPUs.", "r²SCAN relaxation in a fixed cell (42 atoms, 25 k-points, cell with vacuum, 5 steps): 88 s on 16 vCPUs (AMD EPYC).", "r²SCAN single point, 6 runs: from 9 s (7 atoms, 1,573 k-points) to 4.1 min (42 atoms, 64 k-points, cell with vacuum) on 4 vCPUs, summing to 7.4 min.", "r²SCAN relaxation in a fixed cell, 2 runs (cell with vacuum): 57 s (56 atoms, 21 k-points, 5 steps) and 61 s (28 atoms, 49 k-points, 6 steps) on 16 vCPUs (AMD EPYC).", "r²SCAN single point, 3 runs: from 47 s (14 atoms, 836 k-points) to 2.1 min (56 atoms, 44 k-points, cell with vacuum) on 16 vCPUs, summing to 3.9 min.", "r²SCAN single point (7 atoms, 2,299 k-points): 3.5 min on 4 vCPUs (Intel Xeon).", "Together these used 4.0 vCPU-hours.", "These runs were for 5 cuts of its faces together."]}}